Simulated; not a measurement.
{"formula": "Nb3TeBr4Cl3", "space_group": "P3m1", "property": "relaxed structure and formation energy", "method": {"name": "r²SCAN+rVV10", "program": "dft", "known_error": "On layered crystals in our tests, it missed measured formation enthalpies by 0.08 eV per atom and volumes by 1.9% on average. Its competing phases and elements may have used any of our builds. Put on one zero, their energies agreed within 0.13 meV per atom in nine of ten, but about one magnetic run in fifty ended in another state."}, "notes": ["The values with spin–orbit coupling rest on a further run, with no atom moved. All the others leave it out.", "The hull is built from a list of measured and predicted phases of these elements, in the same method. Most of those were relaxed by a learned potential and then loosely by DFT, which in a few left the potential's cell as it was.", "In our tests the cohesive energies of 22 transition metals missed by 0.4 eV per atom on average, and a compound carries its elements' errors in proportion.", "A label such as Br1 counts that element's sites, in the structure's order.", "The formation energy is relative to bcc Nb, trigonal Te, solid Br₂ and Cl₂ molecules.", "Our list of phases has no other structure of this formula, so none was compared."], "caution": "Some of these results are doubtful; see the notes after them.", "values": {"formation_energy_eV_per_atom": -1.279, "energy_above_hull_meV_per_atom": 2, "cohesive_energy_eV_per_atom": 4.25, "band_gap_eV": 0.92, "gap_is_direct": true, "least_direct_gap_eV": 0.92, "density_g_per_cm3": 4.8, "volume_Å3_per_atom": 26.2, "magnetic_order": "none", "formation_energy_with_spin_orbit_eV_per_atom": -1.276, "band_gap_with_spin_orbit_eV": 0.92, "least_direct_gap_with_spin_orbit_eV": 0.92, "dimensions_of_bonding": 2, "is_polar": true, "nearest_neighbours_Å": {"Nb–Cl": 2.43, "Nb–Br": 2.67, "Nb–Te": 2.69}, "neighbours": {"Nb": "2 Cl at 2.43 Å (92° apart), 3 Br (2 at 2.67 and 1 at 2.85 Å), 1 Te at 2.69 Å and 2 Nb at 2.90 Å [NbCl₂Br₃Te octahedron, angles 80 to 109°]", "Te": "3 Nb at 2.69 Å", "Br1": "3 Nb at 2.85 Å", "Br2": "2 Nb at 2.67 Å (104° apart)", "Cl": "2 Nb at 2.43 Å (73° apart)"}, "lowest_mixture_of_other_formulas": [{"formula": "Nb3TeBr7", "space_group": "P-3m1", "share_of_atoms": 0.571, "formation_energy_eV_per_atom": -1.082, "structure_is_by_analogy": true}, {"formula": "Nb3TeCl7", "space_group": "P-3m1", "share_of_atoms": 0.429, "formation_energy_eV_per_atom": -1.546, "structure_is_from": "the Materials Project"}], "energy_above_that_mixture_meV_per_atom": 2}, "structure": {"cell": {"a": 7.103, "c": 6.597}, "sites": [["Nb", "3d", 0.1362, 0.8638, 0], ["Te", "1a", 0, 0, 0.3199], ["Br", "1b", "1/3", "2/3", 0.7745], ["Br", "3d", 0.5013, 0.4987, 0.2148], ["Cl", "3d", 0.8358, 0.1642, 0.7657]], "relaxed_in": "r²SCAN+rVV10", "before_relaxation": {"source": "a calculated one, made by putting other elements into a structure from the Materials Project or the Crystallography Open Database and relaxing it with the learned potential PET-OMat", "space_group": "P3m1", "cell": {"a": 7.216, "c": 7.711}, "sites": [["Nb", "3d", 0.136, 0.864, 0], ["Te", "1a", 0, 0, 0.2768], ["Br", "1b", "1/3", "2/3", 0.8099], ["Br", "3d", 0.5007, 0.4993, 0.1814], ["Cl", "3d", 0.8401, 0.1599, 0.7951]]}}, "notes_on_the_results": {"notes": ["DFT reaches this structure both by itself and after a learned potential has taken the relaxation's first steps. No distortion of lower symmetry was looked for, except any that an order of spins or orbitals brings, so the crystal may be unstable against one.", "Through its 1 Te, 3 Br and 2 Cl, Nb shares edges with 4 Nb.", "The strongest bonds, judged by their lengths, form layers, and the shortest contact between those is Te–Cl at 3.57 Å.", "No lower state came from starting with parallel or opposed spins.", "The band gap is direct, at M.", "At its size, the gap in r²SCAN+rVV10 is typically 20 to 40% too narrow, by our tests, and can be under half the real one."]}, "run_times": {"relaxation_and_ground_state": ["r²SCAN+rVV10 single point, 7 runs (11 atoms): from 6 s (48 k-points, light settings) to 19 s (48 k-points, spin-polarised, light settings) on 4 vCPUs, summing to 1.7 min.", "r²SCAN+rVV10 relaxation, 2 runs (11 atoms): 10 s (144 k-points, 2 steps) and 13 s (80 k-points, 8 steps) on 16 vCPUs (AMD EPYC).", "r²SCAN+rVV10 relaxation, 2 runs (11 atoms): 15 s (48 k-points, 2 steps) and 18 s (36 k-points, 7 steps) on 4 vCPUs.", "r²SCAN+rVV10 single point with band energies (11 atoms, 5×5×5 k-mesh, bands at 74 k-points): 9 s on 16 vCPUs (AMD EPYC).", "r²SCAN+rVV10 single point with band energies (11 atoms, 5×5×5 k-mesh, bands at 18 k-points): 19 s on 4 vCPUs (Intel Xeon).", "r²SCAN+rVV10+SOC single point with band energies (11 atoms, 48 k-points, bands at 9 k-points): 12 s on 16 vCPUs (AMD EPYC).", "Together these used 22 vCPU-minutes."]}}